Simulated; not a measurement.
{"material": "amorphous Al₀.₈Ta₀.₂O₁.₀₃N₀.₄₄ on 4H-SiC", "family": "amorphous insulators on GaN and silicon carbide", "design": {"channel": "4H-SiC", "host": "Al", "guest": "Ta", "share": 0.2, "nitrogen": 0.3}, "what": "one periodic stack of amorphous Al₀.₈Ta₀.₂O₁.₀₃N₀.₄₄ and 4H-SiC(0001), with two interfaces", "formula": "Al36Ta9C120H24N23O54Si120", "method": "Quenched from the melt with the learned potential PET-MAD, and partly relaxed in r²SCAN with the channel's inner planes held. The barriers use this stack's line-up, HSE06 edges for the channel, and dielectric-dependent PBE0 edges for the vibrating glass. The channel is two mirrored halves, whose backs are capped with hydrogen and face each other across a gap.", "check_against_measurements": {"summary": "Barriers for holes were compared with 18 photoemission values from three groups, mostly of simple oxides on GaN. A change of insulator within one group's values was 0.63 eV off, against 1.03 eV for predicting no change, but among the metal oxides alone it was hardly better than predicting no change. Barriers for electrons failed the same check (1.6 eV off, no better than no change), and oxynitrides, the interface's own dipole and the other properties are unchecked.", "properties": {"barrier for holes": {"bar": "missed, with an error in a change of 0.63 eV, where 0.5 was allowed and predicting no change gives 1.03", "least_change_taken_as_resolved": "0.65 eV"}}, "failed": {"barrier for electrons": "an error in a change of 1.63 eV, against a bar of 0.50 and 1.60 for predicting no change"}}, "known_limit": "Against 12 measured cases on GaN and SiC, ten of this method's conduction edges were within about 0.8 eV, as often high as low. MgO's was about 3 eV too low, and that of an oxide of Al and Ti 1.5 eV too high. So a change in the barrier for electrons between insulators was no better than predicting none.", "caveats": ["By our own rule, a cell is partly crystallised if its cations' strongest Bragg peak is over half a perfect crystal's. Glassy ones have 0.15 to 0.4 of it, and some lie between.", "The hybrid's gaps of these glasses can miss those of real films by about 2 eV either way. Silica's is 9.9 eV against a measured 8.9 (Afanas'ev and Stesmans, 2000), and MgO's barriers on GaN are 2.3 eV for holes and 0.1 for electrons, against a measured 1.2 and 2.8 (Supardan and colleagues, 2019)."], "against_photoemission": "This very pair wasn't compared. In the check's Al₂O₃ on 4H-SiC, the insulator's conduction edge over the channel's valence edge is 0.82 eV below one group's measured value, and the barrier for holes is 0.71 eV above one group's measured value. Nitrogen moves the valence edge, and this design may miss by another amount.", "quench_ps": 13.8, "partly_crystallised": false, "strongest_bragg_peak_of_the_cations": 0.417, "barriers_ev": {"electrons": 0.045, "holes": 1.931}, "r2scan_gap_at_one_k_point_ev": 1.878, "largest_force_left_ev_angstrom": 0.15, "structure_from_learned_potential": {"lattice_angstrom": [[9.228, 5.328, 0.0], [-9.228, 5.328, 0.0], [0.0, 0.0, 44.879]], "sites_fractional": [["Si", 0.9991, 0.5034, 0.6105], ["Si", 0.1632, 0.8332, 0.6067], ["Si", 0.999, 0.0047, 0.6109], ["Si", 0.1663, 0.3351, 0.611], ["Si", 0.3363, 0.6649, 0.6117], ["Si", 0.3322, 0.1651, 0.6092], ["Si", 0.5003, 0.4999, 0.6114], ["Si", 0.6639, 0.8348, 0.6135], ["Si", 0.4937, 0.997, 0.6095], ["Si", 0.6667, 0.3339, 0.6134], ["Si", 0.8321, 0.6735, 0.6109], ["Si", 0.8287, 0.1644, 0.6107], ["C", 0.1672, 0.6643, 0.596], ["C", 0.3313, 0.0002, 0.5947], ["C", 0.1659, 0.1674, 0.5967], ["C", 0.3347, 0.499, 0.5969], ["C", 0.5009, 0.8336, 0.5965], ["C", 0.5018, 0.3344, 0.5976], ["C", 0.6649, 0.6693, 0.5977], ["C", 0.8304, 0.9996, 0.5972], ["C", 0.6642, 0.1678, 0.5974], ["C", 0.8309, 0.5033, 0.5979], ["C", 0.9962, 0.8369, 0.5959], ["C", 0.996, 0.3339, 0.5974], ["Si", 0.167, 0.6655, 0.5543], ["Si", 0.3334, 0.0002, 0.5536], ["Si", 0.1663, 0.1666, 0.5546], ["Si", 0.3338, 0.5, 0.5549], ["Si", 0.5007, 0.8332, 0.5548], ["Si", 0.5009, 0.3339, 0.555], ["Si", 0.6662, 0.6677, 0.5551], ["Si", 0.8321, 0.9994, 0.5549], ["Si", 0.6664, 0.1672, 0.5549], ["Si", 0.8324, 0.5004, 0.5551], ["Si", 0.9986, 0.834, 0.5542], ["Si", 0.9991, 0.3335, 0.5549], ["C", 0.1667, 0.5, 0.5406], ["C", 0.3333, 0.8333, 0.5406], ["C", 0.1667, 1.0, 0.5406], ["C", 0.3333, 0.3333, 0.5406], ["C", 0.5, 0.6667, 0.5406], ["C", 0.5, 0.1667, 0.5406], ["C", 0.6667, 0.5, 0.5406], ["C", 0.8333, 0.8333, 0.5406], ["C", 0.6667, 1.0, 0.5406], ["C", 0.8333, 0.3333, 0.5406], ["C", 0.0, 0.6667, 0.5406], ["C", 0.0, 0.1667, 0.5406], ["Si", 0.1667, 0.5, 0.4984], ["Si", 0.3333, 0.8333, 0.4984], ["Si", 0.1667, 1.0, 0.4984], ["Si", 0.3333, 0.3333, 0.4984], ["Si", 0.5, 0.6667, 0.4984], ["Si", 0.5, 0.1667, 0.4984], ["Si", 0.6667, 0.5, 0.4984], ["Si", 0.8333, 0.8333, 0.4984], ["Si", 0.6667, 1.0, 0.4984], ["Si", 0.8333, 0.3333, 0.4984], ["Si", 0.0, 0.6667, 0.4984], ["Si", 0.0, 0.1667, 0.4984], ["C", 0.1667, 0.6667, 0.4844], ["C", 0.3333, 0.0, 0.4844], ["C", 0.1667, 0.1667, 0.4844], ["C", 0.3333, 0.5, 0.4844], ["C", 0.5, 0.8333, 0.4844], ["C", 0.5, 0.3333, 0.4844], ["C", 0.6667, 0.6667, 0.4844], ["C", 0.8333, 0.0, 0.4844], ["C", 0.6667, 0.1667, 0.4844], ["C", 0.8333, 0.5, 0.4844], ["C", 0.0, 0.8333, 0.4844], ["C", 0.0, 0.3333, 0.4844], ["Si", 0.1667, 0.6667, 0.4423], ["Si", 0.3333, 0.0, 0.4423], ["Si", 0.1667, 0.1667, 0.4423], ["Si", 0.3333, 0.5, 0.4423], ["Si", 0.5, 0.8333, 0.4423], ["Si", 0.5, 0.3333, 0.4423], ["Si", 0.6667, 0.6667, 0.4423], ["Si", 0.8333, 0.0, 0.4423], ["Si", 0.6667, 0.1667, 0.4423], ["Si", 0.8333, 0.5, 0.4423], ["Si", 0.0, 0.8333, 0.4423], ["Si", 0.0, 0.3333, 0.4423], ["C", 1.0, 0.5, 0.4284], ["C", 0.1667, 0.8333, 0.4284], ["C", 0.0, 0.0, 0.4284], ["C", 0.1667, 0.3333, 0.4284], ["C", 0.3333, 0.6667, 0.4284], ["C", 0.3333, 0.1667, 0.4284], ["C", 0.5, 0.5, 0.4284], ["C", 0.6667, 0.8333, 0.4284], ["C", 0.5, 1.0, 0.4284], ["C", 0.6667, 0.3333, 0.4284], ["C", 0.8333, 0.6667, 0.4284], ["C", 0.8333, 0.1667, 0.4284], ["Si", 1.0, 0.5, 0.3862], ["Si", 0.1667, 0.8333, 0.3862], ["Si", 0.0, 0.0, 0.3862], ["Si", 0.1667, 0.3333, 0.3862], ["Si", 0.3333, 0.6667, 0.3862], ["Si", 0.3333, 0.1667, 0.3862], ["Si", 0.5, 0.5, 0.3862], ["Si", 0.6667, 0.8333, 0.3862], ["Si", 0.5, 1.0, 0.3862], ["Si", 0.6667, 0.3333, 0.3862], ["Si", 0.8333, 0.6667, 0.3862], ["Si", 0.8333, 0.1667, 0.3862], ["C", 0.1667, 0.6667, 0.3722], ["C", 0.3333, 0.0, 0.3722], ["C", 0.1667, 0.1667, 0.3722], ["C", 0.3333, 0.5, 0.3722], ["C", 0.5, 0.8333, 0.3722], ["C", 0.5, 0.3333, 0.3722], ["C", 0.6667, 0.6667, 0.3722], ["C", 0.8333, 0.0, 0.3722], ["C", 0.6667, 0.1667, 0.3722], ["C", 0.8333, 0.5, 0.3722], ["C", 0.0, 0.8333, 0.3722], ["C", 0.0, 0.3333, 0.3722], ["H", 0.1667, 0.6667, 0.3483], ["H", 0.3333, 0.0, 0.3483], ["H", 0.1667, 0.1667, 0.3483], ["H", 0.3333, 0.5, 0.3483], ["H", 0.5, 0.8333, 0.3483], ["H", 0.5, 0.3333, 0.3483], ["H", 0.6667, 0.6667, 0.3483], ["H", 0.8333, 0.0, 0.3483], ["H", 0.6667, 0.1667, 0.3483], ["H", 0.8333, 0.5, 0.3483], ["H", 0.0, 0.8333, 0.3483], ["H", 0.0, 0.3333, 0.3483], ["Si", 0.0043, 0.5029, 0.0008], ["Si", 0.1702, 0.8382, 0.9997], ["Si", 0.9982, 0.0048, 0.0014], ["Si", 0.1677, 0.3336, 0.0003], ["Si", 0.3345, 0.6756, 0.998], ["Si", 0.3335, 0.1717, 0.9994], ["Si", 0.5042, 0.5042, 0.9981], ["Si", 0.668, 0.8407, 0.0015], ["Si", 0.504, 0.0063, 0.0002], ["Si", 0.6738, 0.3409, 0.9997], ["Si", 0.84, 0.6746, 0.9973], ["Si", 0.8361, 0.1756, 0.9992], ["C", 0.1685, 0.6719, 0.0144], ["C", 0.336, 0.0052, 0.0134], ["C", 0.1677, 0.1686, 0.0146], ["C", 0.3364, 0.5043, 0.0118], ["C", 0.5016, 0.8384, 0.0144], ["C", 0.5022, 0.338, 0.0132], ["C", 0.6697, 0.6713, 0.0124], ["C", 0.8338, 0.006, 0.0146], ["C", 0.6692, 0.1722, 0.0141], ["C", 0.8375, 0.5075, 0.0139], ["C", 0.0027, 0.8388, 0.0134], ["C", 0.0035, 0.3362, 0.0149], ["Si", 0.1671, 0.6677, 0.0559], ["Si", 0.3338, 0.0008, 0.0558], ["Si", 0.167, 0.1669, 0.0564], ["Si", 0.3341, 0.501, 0.0551], ["Si", 0.4999, 0.8341, 0.0561], ["Si", 0.5004, 0.3343, 0.0556], ["Si", 0.6671, 0.6667, 0.0554], ["Si", 0.8333, 0.0013, 0.0564], ["Si", 0.6673, 0.1677, 0.056], ["Si", 0.8341, 0.5017, 0.0557], ["Si", 0.0002, 0.8334, 0.0558], ["Si", 0.0004, 0.3336, 0.0563], ["C", 0.1667, 0.5, 0.07], ["C", 0.3333, 0.8333, 0.07], ["C", 0.1667, 1.0, 0.07], ["C", 0.3333, 0.3333, 0.07], ["C", 0.5, 0.6667, 0.07], ["C", 0.5, 0.1667, 0.07], ["C", 0.6667, 0.5, 0.07], ["C", 0.8333, 0.8333, 0.07], ["C", 0.6667, 1.0, 0.07], ["C", 0.8333, 0.3333, 0.07], ["C", 0.0, 0.6667, 0.07], ["C", 0.0, 0.1667, 0.07], ["Si", 0.1667, 0.5, 0.1122], ["Si", 0.3333, 0.8333, 0.1122], ["Si", 0.1667, 1.0, 0.1122], ["Si", 0.3333, 0.3333, 0.1122], ["Si", 0.5, 0.6667, 0.1122], ["Si", 0.5, 0.1667, 0.1122], ["Si", 0.6667, 0.5, 0.1122], ["Si", 0.8333, 0.8333, 0.1122], ["Si", 0.6667, 1.0, 0.1122], ["Si", 0.8333, 0.3333, 0.1122], ["Si", 0.0, 0.6667, 0.1122], ["Si", 0.0, 0.1667, 0.1122], ["C", 0.1667, 0.6667, 0.1263], ["C", 0.3333, 0.0, 0.1263], ["C", 0.1667, 0.1667, 0.1263], ["C", 0.3333, 0.5, 0.1263], ["C", 0.5, 0.8333, 0.1263], ["C", 0.5, 0.3333, 0.1263], ["C", 0.6667, 0.6667, 0.1263], ["C", 0.8333, 0.0, 0.1263], ["C", 0.6667, 0.1667, 0.1263], ["C", 0.8333, 0.5, 0.1263], ["C", 0.0, 0.8333, 0.1263], ["C", 0.0, 0.3333, 0.1263], ["Si", 0.1667, 0.6667, 0.1683], ["Si", 0.3333, 0.0, 0.1683], ["Si", 0.1667, 0.1667, 0.1683], ["Si", 0.3333, 0.5, 0.1683], ["Si", 0.5, 0.8333, 0.1683], ["Si", 0.5, 0.3333, 0.1683], ["Si", 0.6667, 0.6667, 0.1683], ["Si", 0.8333, 0.0, 0.1683], ["Si", 0.6667, 0.1667, 0.1683], ["Si", 0.8333, 0.5, 0.1683], ["Si", 0.0, 0.8333, 0.1683], ["Si", 0.0, 0.3333, 0.1683], ["C", 1.0, 0.5, 0.1822], ["C", 0.1667, 0.8333, 0.1822], ["C", 0.0, 0.0, 0.1822], ["C", 0.1667, 0.3333, 0.1822], ["C", 0.3333, 0.6667, 0.1822], ["C", 0.3333, 0.1667, 0.1822], ["C", 0.5, 0.5, 0.1822], ["C", 0.6667, 0.8333, 0.1822], ["C", 0.5, 1.0, 0.1822], ["C", 0.6667, 0.3333, 0.1822], ["C", 0.8333, 0.6667, 0.1822], ["C", 0.8333, 0.1667, 0.1822], ["Si", 1.0, 0.5, 0.2244], ["Si", 0.1667, 0.8333, 0.2244], ["Si", 0.0, 0.0, 0.2244], ["Si", 0.1667, 0.3333, 0.2244], ["Si", 0.3333, 0.6667, 0.2244], ["Si", 0.3333, 0.1667, 0.2244], ["Si", 0.5, 0.5, 0.2244], ["Si", 0.6667, 0.8333, 0.2244], ["Si", 0.5, 1.0, 0.2244], ["Si", 0.6667, 0.3333, 0.2244], ["Si", 0.8333, 0.6667, 0.2244], ["Si", 0.8333, 0.1667, 0.2244], ["C", 0.1667, 0.6667, 0.2385], ["C", 0.3333, 0.0, 0.2385], ["C", 0.1667, 0.1667, 0.2385], ["C", 0.3333, 0.5, 0.2385], ["C", 0.5, 0.8333, 0.2385], ["C", 0.5, 0.3333, 0.2385], ["C", 0.6667, 0.6667, 0.2385], ["C", 0.8333, 0.0, 0.2385], ["C", 0.6667, 0.1667, 0.2385], ["C", 0.8333, 0.5, 0.2385], ["C", 0.0, 0.8333, 0.2385], ["C", 0.0, 0.3333, 0.2385], ["H", 0.1667, 0.6667, 0.2623], ["H", 0.3333, 0.0, 0.2623], ["H", 0.1667, 0.1667, 0.2623], ["H", 0.3333, 0.5, 0.2623], ["H", 0.5, 0.8333, 0.2623], ["H", 0.5, 0.3333, 0.2623], ["H", 0.6667, 0.6667, 0.2623], ["H", 0.8333, 0.0, 0.2623], ["H", 0.6667, 0.1667, 0.2623], ["H", 0.8333, 0.5, 0.2623], ["H", 0.0, 0.8333, 0.2623], ["H", 0.0, 0.3333, 0.2623], ["N", 0.8495, 0.5255, 0.7001], ["Ta", 0.3853, 0.8392, 0.8769], ["Al", 0.685, 0.1942, 0.9353], ["Al", 0.7123, 0.0019, 0.8341], ["O", 0.6688, 0.8544, 0.9642], ["O", 0.382, 0.6176, 0.7094], ["O", 0.2967, 0.9205, 0.8571], ["O", 0.1973, 0.3219, 0.8683], ["Ta", 0.6043, 0.1902, 0.7829], ["Al", 0.0252, 0.8089, 0.9344], ["O", 0.5164, 0.5121, 0.6486], ["O", 0.3867, 0.3735, 0.7466], ["O", 0.6858, 0.0255, 0.918], ["O", 0.985, 0.0096, 0.648], ["O", 0.2754, 0.1642, 0.8281], ["Al", 0.7407, 0.7363, 0.7801], ["N", 0.0083, 0.4945, 0.9631], ["O", 0.1514, 0.0365, 0.7449], ["Al", 0.9977, 0.2141, 0.8776], ["O", 0.9918, 0.8387, 0.6945], ["Al", 0.4978, 0.846, 0.9419], ["N", 0.1473, 0.3224, 0.6479], ["Al", 0.2495, 0.659, 0.722], ["O", 0.6954, 0.7626, 0.8632], ["O", 0.5074, 0.0092, 0.9629], ["O", 0.8123, 0.1484, 0.6482], ["Ta", 0.022, 0.1995, 0.6758], ["O", 0.7856, 0.6768, 0.8141], ["O", 0.7638, 0.6123, 0.7555], ["O", 0.8233, 0.8773, 0.9173], ["O", 0.8818, 0.577, 0.8546], ["O", 0.5827, 0.3531, 0.7902], ["O", 0.0571, 0.7684, 0.7484], ["Al", 0.846, 0.378, 0.6745], ["O", 0.6105, 0.6169, 0.698], ["Ta", 0.4493, 0.6682, 0.8014], ["N", 0.8801, 0.9241, 0.7689], ["Al", 0.4926, 0.9889, 0.735], ["Al", 0.9324, 0.4991, 0.8868], ["O", 0.3626, 0.8809, 0.9167], ["Al", 0.5122, 0.3187, 0.9454], ["O", 0.5163, 0.4282, 0.8563], ["Al", 0.6472, 0.001, 0.6665], ["N", 0.3515, 0.6727, 0.6493], ["O", 0.8477, 0.0583, 0.8627], ["O", 0.5725, 0.0455, 0.699], ["Al", 0.0483, 0.9137, 0.7743], ["N", 0.1549, 0.8182, 0.6436], ["Al", 0.8009, 0.0507, 0.7741], ["N", 0.6935, 0.5607, 0.9045], ["N", 0.8407, 0.1826, 0.9609], ["O", 0.4765, 0.1354, 0.7505], ["Al", 0.3219, 0.2128, 0.7222], ["O", 0.6387, 0.0273, 0.7584], ["O", 0.297, 0.6469, 0.864], ["Al", 0.1558, 0.8892, 0.7175], ["Al", 0.6309, 0.4752, 0.6786], ["Al", 0.1445, 0.1407, 0.9424], ["N", 0.3373, 0.7004, 0.9613], ["Al", 0.9549, 0.3325, 0.7354], ["O", 0.3446, 0.1616, 0.6455], ["Al", 0.8564, 0.5088, 0.9429], ["O", 0.5042, 0.1778, 0.9207], ["O", 0.1603, 0.4818, 0.9185], ["N", 0.0255, 0.6525, 0.9145], ["O", 0.9541, 0.1854, 0.753], ["N", 0.4927, 0.3155, 0.6987], ["Al", 0.6997, 0.8975, 0.89], ["Al", 0.1927, 0.4793, 0.8807], ["Al", 0.3111, 0.8125, 0.6606], ["N", 0.38, 0.4724, 0.813], ["O", 0.9835, 0.585, 0.7886], ["Al", 0.1648, 0.631, 0.9402], ["O", 0.3288, 0.8232, 0.7452], ["Ta", 0.6586, 0.6776, 0.9314], ["O", 0.8388, 0.694, 0.6487], ["O", 0.1551, 0.9951, 0.9214], ["N", 0.4828, 0.9899, 0.6478], ["Al", 0.2863, 0.0104, 0.8246], ["O", 0.9876, 0.0139, 0.9643], ["N", 0.1901, 0.7459, 0.6952], ["O", 0.8215, 0.3618, 0.9137], ["O", 0.3081, 0.0432, 0.7027], ["O", 0.4646, 0.0651, 0.8091], ["N", 0.5367, 0.7398, 0.9123], ["Ta", 0.8864, 0.5496, 0.7444], ["O", 0.2934, 0.6959, 0.7965], ["Al", 0.9934, 0.0606, 0.7327], ["N", 0.6825, 0.3482, 0.9615], ["Al", 0.4872, 0.5562, 0.729], ["O", 0.8061, 0.3458, 0.7539], ["Al", 0.4926, 0.652, 0.6699], ["O", 0.174, 0.8482, 0.9624], ["N", 0.8498, 0.6823, 0.9583], ["Al", 0.8521, 0.8653, 0.6724], ["Ta", 0.0133, 0.6914, 0.6724], ["O", 0.5227, 0.5003, 0.9598], ["N", 0.9349, 0.3003, 0.6958], ["O", 0.1483, 0.1997, 0.7077], ["O", 0.7622, 0.1346, 0.8059], ["Al", 0.9479, 0.671, 0.8184], ["Al", 0.0193, 0.3371, 0.9436], ["O", 0.9792, 0.5094, 0.6479], ["Al", 0.1689, 0.7362, 0.7791], ["N", 0.6683, 0.3324, 0.6534], ["Al", 0.8327, 0.0216, 0.9419], ["N", 0.1248, 0.8574, 0.8049], ["O", 0.0871, 0.5252, 0.7399], ["Ta", 0.4709, 0.1596, 0.6746], ["O", 0.1529, 0.3068, 0.9635], ["N", 0.328, 0.1789, 0.9605], ["O", 0.5754, 0.9375, 0.8621], ["N", 0.5423, 0.6388, 0.767], ["N", 0.667, 0.8378, 0.6545], ["O", 0.0038, 0.3899, 0.8703], ["Al", 0.3342, 0.3328, 0.8427], ["O", 0.0124, 0.1793, 0.917], ["Al", 0.3351, 0.0242, 0.9367], ["Al", 0.4705, 0.4285, 0.7824], ["Ta", 0.6951, 0.5903, 0.8625], ["O", 0.8736, 0.9977, 0.7005], ["O", 0.634, 0.8415, 0.8109]]}, "structure_after_r2scan": {"lattice_angstrom": [[9.228, 5.328, 0.0], [-9.228, 5.328, 0.0], [0.0, 0.0, 44.879]], "sites_fractional": [["Si", 0.9967, 0.4987, 0.6103], ["Si", 0.1616, 0.8292, 0.6073], ["Si", 0.9972, 0.0006, 0.6106], ["Si", 0.1635, 0.3311, 0.6114], ["Si", 0.3348, 0.6617, 0.6118], ["Si", 0.33, 0.1613, 0.6091], ["Si", 0.4977, 0.4955, 0.6109], ["Si", 0.6622, 0.8301, 0.6132], ["Si", 0.4924, 0.9942, 0.6092], ["Si", 0.6644, 0.3299, 0.6134], ["Si", 0.8312, 0.6697, 0.6106], ["Si", 0.8265, 0.1598, 0.6105], ["C", 0.1654, 0.6608, 0.5962], ["C", 0.3292, 0.9967, 0.5948], ["C", 0.1645, 0.1645, 0.5968], ["C", 0.3321, 0.4955, 0.5971], ["C", 0.4991, 0.8306, 0.5964], ["C", 0.4995, 0.3306, 0.5975], ["C", 0.6634, 0.6652, 0.5976], ["C", 0.829, 0.996, 0.5971], ["C", 0.6629, 0.1646, 0.5973], ["C", 0.8294, 0.4999, 0.5979], ["C", 0.9955, 0.8338, 0.596], ["C", 0.994, 0.3301, 0.5975], ["Si", 0.1668, 0.6649, 0.5544], ["Si", 0.3328, 0.9994, 0.5537], ["Si", 0.1662, 0.1661, 0.5546], ["Si", 0.3331, 0.4993, 0.5549], ["Si", 0.5004, 0.8327, 0.5547], ["Si", 0.5005, 0.3331, 0.5549], ["Si", 0.6661, 0.667, 0.555], ["Si", 0.8318, 0.9987, 0.5548], ["Si", 0.6662, 0.1667, 0.5548], ["Si", 0.832, 0.4998, 0.555], ["Si", 0.9988, 0.8336, 0.5542], ["Si", 0.9988, 0.3328, 0.5549], ["C", 0.1667, 0.5, 0.5406], ["C", 0.3333, 0.8333, 0.5406], ["C", 0.1667, 1.0, 0.5406], ["C", 0.3333, 0.3333, 0.5406], ["C", 0.5, 0.6667, 0.5406], ["C", 0.5, 0.1667, 0.5406], ["C", 0.6667, 0.5, 0.5406], ["C", 0.8333, 0.8333, 0.5406], ["C", 0.6667, 1.0, 0.5406], ["C", 0.8333, 0.3333, 0.5406], ["C", 0.0, 0.6667, 0.5406], ["C", 0.0, 0.1667, 0.5406], ["Si", 0.1667, 0.5, 0.4984], ["Si", 0.3333, 0.8333, 0.4984], ["Si", 0.1667, 1.0, 0.4984], ["Si", 0.3333, 0.3333, 0.4984], ["Si", 0.5, 0.6667, 0.4984], ["Si", 0.5, 0.1667, 0.4984], ["Si", 0.6667, 0.5, 0.4984], ["Si", 0.8333, 0.8333, 0.4984], ["Si", 0.6667, 1.0, 0.4984], ["Si", 0.8333, 0.3333, 0.4984], ["Si", 0.0, 0.6667, 0.4984], ["Si", 0.0, 0.1667, 0.4984], ["C", 0.1667, 0.6667, 0.4844], ["C", 0.3333, 0.0, 0.4844], ["C", 0.1667, 0.1667, 0.4844], ["C", 0.3333, 0.5, 0.4844], ["C", 0.5, 0.8333, 0.4844], ["C", 0.5, 0.3333, 0.4844], ["C", 0.6667, 0.6667, 0.4844], ["C", 0.8333, 0.0, 0.4844], ["C", 0.6667, 0.1667, 0.4844], ["C", 0.8333, 0.5, 0.4844], ["C", 0.0, 0.8333, 0.4844], ["C", 0.0, 0.3333, 0.4844], ["Si", 0.1667, 0.6667, 0.4423], ["Si", 0.3333, 0.0, 0.4423], ["Si", 0.1667, 0.1667, 0.4423], ["Si", 0.3333, 0.5, 0.4423], ["Si", 0.5, 0.8333, 0.4423], ["Si", 0.5, 0.3333, 0.4423], ["Si", 0.6667, 0.6667, 0.4423], ["Si", 0.8333, 0.0, 0.4423], ["Si", 0.6667, 0.1667, 0.4423], ["Si", 0.8333, 0.5, 0.4423], ["Si", 0.0, 0.8333, 0.4423], ["Si", 0.0, 0.3333, 0.4423], ["C", 1.0, 0.5, 0.4284], ["C", 0.1667, 0.8333, 0.4284], ["C", 0.0, 0.0, 0.4284], ["C", 0.1667, 0.3333, 0.4284], ["C", 0.3333, 0.6667, 0.4284], ["C", 0.3333, 0.1667, 0.4284], ["C", 0.5, 0.5, 0.4284], ["C", 0.6667, 0.8333, 0.4284], ["C", 0.5, 1.0, 0.4284], ["C", 0.6667, 0.3333, 0.4284], ["C", 0.8333, 0.6667, 0.4284], ["C", 0.8333, 0.1667, 0.4284], ["Si", 1.0, 0.5, 0.3862], ["Si", 0.1667, 0.8333, 0.3862], ["Si", 0.0, 0.0, 0.3862], ["Si", 0.1667, 0.3333, 0.3862], ["Si", 0.3333, 0.6667, 0.3862], ["Si", 0.3333, 0.1667, 0.3862], ["Si", 0.5, 0.5, 0.3862], ["Si", 0.6667, 0.8333, 0.3862], ["Si", 0.5, 1.0, 0.3862], ["Si", 0.6667, 0.3333, 0.3862], ["Si", 0.8333, 0.6667, 0.3862], ["Si", 0.8333, 0.1667, 0.3862], ["C", 0.1667, 0.6667, 0.3722], ["C", 0.3333, 0.0, 0.3722], ["C", 0.1667, 0.1667, 0.3722], ["C", 0.3333, 0.5, 0.3722], ["C", 0.5, 0.8333, 0.3722], ["C", 0.5, 0.3333, 0.3722], ["C", 0.6667, 0.6667, 0.3722], ["C", 0.8333, 0.0, 0.3722], ["C", 0.6667, 0.1667, 0.3722], ["C", 0.8333, 0.5, 0.3722], ["C", 0.0, 0.8333, 0.3722], ["C", 0.0, 0.3333, 0.3722], ["H", 0.1667, 0.6667, 0.3483], ["H", 0.3333, 0.0, 0.3483], ["H", 0.1667, 0.1667, 0.3483], ["H", 0.3333, 0.5, 0.3483], ["H", 0.5, 0.8333, 0.3483], ["H", 0.5, 0.3333, 0.3483], ["H", 0.6667, 0.6667, 0.3483], ["H", 0.8333, 0.0, 0.3483], ["H", 0.6667, 0.1667, 0.3483], ["H", 0.8333, 0.5, 0.3483], ["H", 0.0, 0.8333, 0.3483], ["H", 0.0, 0.3333, 0.3483], ["Si", 0.0046, 0.4993, 0.001], ["Si", 0.1703, 0.8355, 0.9999], ["Si", 0.9981, 0.0014, 0.0017], ["Si", 0.1672, 0.3299, 0.0005], ["Si", 0.3345, 0.672, 0.9981], ["Si", 0.3331, 0.1686, 0.9996], ["Si", 0.5038, 0.5008, 0.9985], ["Si", 0.6675, 0.8369, 0.0017], ["Si", 0.5037, 0.0032, 0.0005], ["Si", 0.6734, 0.3375, 0.9999], ["Si", 0.8403, 0.6712, 0.9973], ["Si", 0.8355, 0.1714, 0.9995], ["C", 0.1685, 0.6691, 0.0143], ["C", 0.3361, 0.0026, 0.0135], ["C", 0.1675, 0.1657, 0.0147], ["C", 0.3359, 0.5011, 0.0118], ["C", 0.5015, 0.8355, 0.0144], ["C", 0.5023, 0.3352, 0.0133], ["C", 0.6698, 0.6684, 0.0123], ["C", 0.8334, 0.0025, 0.0146], ["C", 0.6689, 0.1692, 0.0142], ["C", 0.8377, 0.5044, 0.0139], ["C", 0.0028, 0.8361, 0.0134], ["C", 0.0032, 0.3329, 0.015], ["Si", 0.1669, 0.6671, 0.0559], ["Si", 0.3338, 0.0004, 0.0559], ["Si", 0.1668, 0.1664, 0.0564], ["Si", 0.3338, 0.5002, 0.0552], ["Si", 0.4998, 0.8336, 0.0561], ["Si", 0.5002, 0.3336, 0.0557], ["Si", 0.6671, 0.6663, 0.0555], ["Si", 0.8331, 0.0008, 0.0564], ["Si", 0.6672, 0.1671, 0.056], ["Si", 0.8341, 0.5012, 0.0557], ["Si", 0.0002, 0.833, 0.0558], ["Si", 0.0004, 0.3329, 0.0563], ["C", 0.1667, 0.5, 0.07], ["C", 0.3333, 0.8333, 0.07], ["C", 0.1667, 1.0, 0.07], ["C", 0.3333, 0.3333, 0.07], ["C", 0.5, 0.6667, 0.07], ["C", 0.5, 0.1667, 0.07], ["C", 0.6667, 0.5, 0.07], ["C", 0.8333, 0.8333, 0.07], ["C", 0.6667, 1.0, 0.07], ["C", 0.8333, 0.3333, 0.07], ["C", 0.0, 0.6667, 0.07], ["C", 0.0, 0.1667, 0.07], ["Si", 0.1667, 0.5, 0.1122], ["Si", 0.3333, 0.8333, 0.1122], ["Si", 0.1667, 1.0, 0.1122], ["Si", 0.3333, 0.3333, 0.1122], ["Si", 0.5, 0.6667, 0.1122], ["Si", 0.5, 0.1667, 0.1122], ["Si", 0.6667, 0.5, 0.1122], ["Si", 0.8333, 0.8333, 0.1122], ["Si", 0.6667, 1.0, 0.1122], ["Si", 0.8333, 0.3333, 0.1122], ["Si", 0.0, 0.6667, 0.1122], ["Si", 0.0, 0.1667, 0.1122], ["C", 0.1667, 0.6667, 0.1263], ["C", 0.3333, 0.0, 0.1263], ["C", 0.1667, 0.1667, 0.1263], ["C", 0.3333, 0.5, 0.1263], ["C", 0.5, 0.8333, 0.1263], ["C", 0.5, 0.3333, 0.1263], ["C", 0.6667, 0.6667, 0.1263], ["C", 0.8333, 0.0, 0.1263], ["C", 0.6667, 0.1667, 0.1263], ["C", 0.8333, 0.5, 0.1263], ["C", 0.0, 0.8333, 0.1263], ["C", 0.0, 0.3333, 0.1263], ["Si", 0.1667, 0.6667, 0.1683], ["Si", 0.3333, 0.0, 0.1683], ["Si", 0.1667, 0.1667, 0.1683], ["Si", 0.3333, 0.5, 0.1683], ["Si", 0.5, 0.8333, 0.1683], ["Si", 0.5, 0.3333, 0.1683], ["Si", 0.6667, 0.6667, 0.1683], ["Si", 0.8333, 0.0, 0.1683], ["Si", 0.6667, 0.1667, 0.1683], ["Si", 0.8333, 0.5, 0.1683], ["Si", 0.0, 0.8333, 0.1683], ["Si", 0.0, 0.3333, 0.1683], ["C", 1.0, 0.5, 0.1822], ["C", 0.1667, 0.8333, 0.1822], ["C", 0.0, 0.0, 0.1822], ["C", 0.1667, 0.3333, 0.1822], ["C", 0.3333, 0.6667, 0.1822], ["C", 0.3333, 0.1667, 0.1822], ["C", 0.5, 0.5, 0.1822], ["C", 0.6667, 0.8333, 0.1822], ["C", 0.5, 1.0, 0.1822], ["C", 0.6667, 0.3333, 0.1822], ["C", 0.8333, 0.6667, 0.1822], ["C", 0.8333, 0.1667, 0.1822], ["Si", 1.0, 0.5, 0.2244], ["Si", 0.1667, 0.8333, 0.2244], ["Si", 0.0, 0.0, 0.2244], ["Si", 0.1667, 0.3333, 0.2244], ["Si", 0.3333, 0.6667, 0.2244], ["Si", 0.3333, 0.1667, 0.2244], ["Si", 0.5, 0.5, 0.2244], ["Si", 0.6667, 0.8333, 0.2244], ["Si", 0.5, 1.0, 0.2244], ["Si", 0.6667, 0.3333, 0.2244], ["Si", 0.8333, 0.6667, 0.2244], ["Si", 0.8333, 0.1667, 0.2244], ["C", 0.1667, 0.6667, 0.2385], ["C", 0.3333, 0.0, 0.2385], ["C", 0.1667, 0.1667, 0.2385], ["C", 0.3333, 0.5, 0.2385], ["C", 0.5, 0.8333, 0.2385], ["C", 0.5, 0.3333, 0.2385], ["C", 0.6667, 0.6667, 0.2385], ["C", 0.8333, 0.0, 0.2385], ["C", 0.6667, 0.1667, 0.2385], ["C", 0.8333, 0.5, 0.2385], ["C", 0.0, 0.8333, 0.2385], ["C", 0.0, 0.3333, 0.2385], ["H", 0.1667, 0.6667, 0.2623], ["H", 0.3333, 0.0, 0.2623], ["H", 0.1667, 0.1667, 0.2623], ["H", 0.3333, 0.5, 0.2623], ["H", 0.5, 0.8333, 0.2623], ["H", 0.5, 0.3333, 0.2623], ["H", 0.6667, 0.6667, 0.2623], ["H", 0.8333, 0.0, 0.2623], ["H", 0.6667, 0.1667, 0.2623], ["H", 0.8333, 0.5, 0.2623], ["H", 0.0, 0.8333, 0.2623], ["H", 0.0, 0.3333, 0.2623], ["N", 0.8532, 0.5173, 0.7006], ["Ta", 0.3897, 0.8222, 0.8781], ["Al", 0.6837, 0.1871, 0.9361], ["Al", 0.713, 0.9819, 0.834], ["O", 0.6679, 0.8491, 0.9642], ["O", 0.3791, 0.6046, 0.7092], ["O", 0.3004, 0.9002, 0.8574], ["O", 0.1971, 0.3066, 0.8689], ["Ta", 0.6003, 0.1697, 0.783], ["Al", 0.0281, 0.8013, 0.9345], ["O", 0.5104, 0.5039, 0.6481], ["O", 0.381, 0.3576, 0.7463], ["O", 0.6836, 0.0166, 0.9183], ["O", 0.9816, 0.002, 0.6478], ["O", 0.2776, 0.1467, 0.8296], ["Al", 0.7354, 0.7234, 0.7815], ["N", 0.0086, 0.4874, 0.9633], ["O", 0.1455, 0.0243, 0.7449], ["Al", 0.9974, 0.2014, 0.8779], ["O", 0.987, 0.8285, 0.6948], ["Al", 0.4995, 0.8424, 0.9422], ["N", 0.1402, 0.3157, 0.6484], ["Al", 0.2444, 0.6436, 0.7219], ["O", 0.6998, 0.7521, 0.8638], ["O", 0.5075, 0.0057, 0.963], ["O", 0.8079, 0.1394, 0.6481], ["Ta", 0.015, 0.1893, 0.6756], ["O", 0.7864, 0.6638, 0.8146], ["O", 0.7635, 0.6013, 0.7564], ["O", 0.8216, 0.8697, 0.9176], ["O", 0.8827, 0.5641, 0.8553], ["O", 0.5765, 0.3317, 0.7895], ["O", 0.0571, 0.7577, 0.7488], ["Al", 0.8413, 0.3697, 0.6746], ["O", 0.6069, 0.604, 0.6975], ["Ta", 0.4442, 0.6475, 0.8019], ["N", 0.8775, 0.9098, 0.769], ["Al", 0.4892, 0.9648, 0.736], ["Al", 0.9365, 0.4897, 0.8874], ["O", 0.3648, 0.8749, 0.9168], ["Al", 0.5114, 0.3123, 0.9455], ["O", 0.517, 0.4167, 0.8568], ["Al", 0.6441, 0.9907, 0.6665], ["N", 0.3506, 0.6681, 0.6496], ["O", 0.8488, 0.0451, 0.8628], ["O", 0.5588, 0.0173, 0.6993], ["Al", 0.0462, 0.8984, 0.7745], ["N", 0.1537, 0.8106, 0.6443], ["Al", 0.8013, 0.0368, 0.7742], ["N", 0.6923, 0.5515, 0.9052], ["N", 0.8383, 0.1758, 0.9611], ["O", 0.4728, 0.111, 0.7507], ["Al", 0.3115, 0.2016, 0.7216], ["O", 0.6377, 0.0077, 0.7585], ["O", 0.3015, 0.631, 0.8642], ["Al", 0.1483, 0.8786, 0.7177], ["Al", 0.6165, 0.4603, 0.6768], ["Al", 0.1435, 0.1336, 0.9427], ["N", 0.3379, 0.6959, 0.9612], ["Al", 0.9507, 0.3186, 0.7355], ["O", 0.3403, 0.1538, 0.6455], ["Al", 0.8566, 0.5016, 0.9433], ["O", 0.5044, 0.1722, 0.9209], ["O", 0.1601, 0.4718, 0.9187], ["N", 0.0283, 0.6453, 0.9147], ["O", 0.9513, 0.1717, 0.7529], ["N", 0.4848, 0.3031, 0.6982], ["Al", 0.7018, 0.8895, 0.8901], ["Al", 0.1933, 0.4648, 0.881], ["Al", 0.3098, 0.8065, 0.6614], ["N", 0.377, 0.4521, 0.8129], ["O", 0.9819, 0.5707, 0.7887], ["Al", 0.1655, 0.6214, 0.9402], ["O", 0.3258, 0.8013, 0.7467], ["Ta", 0.6586, 0.6706, 0.9316], ["O", 0.8391, 0.6902, 0.6485], ["O", 0.1544, 0.9884, 0.9214], ["N", 0.4824, 0.9872, 0.6476], ["Al", 0.2853, 0.9914, 0.8256], ["O", 0.9866, 0.0087, 0.9645], ["N", 0.1884, 0.7382, 0.6959], ["O", 0.8242, 0.3546, 0.9143], ["O", 0.2995, 0.0334, 0.7026], ["O", 0.462, 0.0451, 0.8093], ["N", 0.5351, 0.7327, 0.912], ["Ta", 0.8838, 0.5372, 0.7449], ["O", 0.286, 0.6711, 0.7972], ["Al", 0.986, 0.0446, 0.7326], ["N", 0.682, 0.3426, 0.9617], ["Al", 0.484, 0.5416, 0.7288], ["O", 0.8031, 0.3319, 0.7538], ["Al", 0.4909, 0.6452, 0.6699], ["O", 0.1762, 0.8464, 0.9626], ["N", 0.852, 0.6767, 0.9582], ["Al", 0.8493, 0.8552, 0.6718], ["Ta", 0.011, 0.6811, 0.6728], ["O", 0.5237, 0.4955, 0.9602], ["N", 0.9259, 0.2866, 0.6959], ["O", 0.1405, 0.1881, 0.7075], ["O", 0.7604, 0.1157, 0.806], ["Al", 0.9476, 0.6568, 0.8188], ["Al", 0.0162, 0.3285, 0.9438], ["O", 0.9758, 0.501, 0.6479], ["Al", 0.1677, 0.7195, 0.7793], ["N", 0.6639, 0.3277, 0.6535], ["Al", 0.8322, 0.0149, 0.9421], ["N", 0.1243, 0.842, 0.8051], ["O", 0.084, 0.5096, 0.74], ["Ta", 0.46, 0.1429, 0.6749], ["O", 0.1504, 0.2998, 0.9638], ["N", 0.3277, 0.1732, 0.9606], ["O", 0.5774, 0.9232, 0.8619], ["N", 0.5374, 0.619, 0.7672], ["N", 0.6643, 0.8294, 0.6542], ["O", 0.0046, 0.3771, 0.8707], ["Al", 0.3344, 0.3164, 0.8432], ["O", 0.0096, 0.1698, 0.9174], ["Al", 0.3351, 0.0173, 0.9371], ["Al", 0.4673, 0.4104, 0.7821], ["Ta", 0.696, 0.5784, 0.8629], ["O", 0.8669, 0.9843, 0.7003], ["O", 0.6342, 0.8201, 0.8109]]}, "definitions": "The barrier for holes is the channel's valence edge less the insulator's, and that for electrons is the insulator's conduction edge less the channel's. By our own rule, the glass's valence edge passes over one filled level for every 20 anions, which in oxides usually puts it 0.2 to 0.7 eV under the highest, and with nitrogen can put it further. Its conduction edge passes over up to as many empty levels that are spread over fewer than ten atoms.", "run_times": ["r²SCAN and HSE06 on the channel's crystal (8 atoms): 8 s on 16 vCPUs (Intel Xeon).", "melt, quench and vibrations of the glass with PET-MAD, 6 runs (124 atoms): 1,447 to 2,969 s each on 4 vCPUs (AMD EPYC, Intel Xeon).", "r²SCAN relaxation of the glass in the DFT code, 6 runs (124 atoms): 141 to 266 s each on 16 vCPUs (AMD EPYC, Intel Xeon).", "levels of the glass in the DFT code, once with HSE06 and twice with dielectric-dependent PBE0, 6 runs (124 atoms): 169 to 271 s each on 16 vCPUs (AMD EPYC).", "melt and quench of the insulator on the channel with PET-MAD, 10 runs (290 atoms): 763 to 2,553 s each on 16 vCPUs (AMD EPYC, Intel Xeon).", "r²SCAN relaxation of the stack in the DFT code, 10 runs (386 atoms): 167 to 504 s each on 16 vCPUs (AMD EPYC, Intel Xeon)."]}